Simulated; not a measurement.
{"series": "Capture at the (+1/0) level of S_Si in silicon, alone and with a neighbouring defect", "what_changes": "the neighbour", "about": "These values are gathered from the members' own records, and the series may have further members that aren't given here. A pair of members is compared in the methods that have both. The methods disagree on it if two put it in opposite orders, each by more than any stated margin, and it's otherwise too close to tell if one is within that margin. Signs are counted likewise. A percentage is null where the mean size is within the margin. Agreement between methods doesn't show that they're right.", "quantities": [{"quantity": "the level above the valence band, in eV", "methods_and_checks": ["DFT, in supercells of 120 to 224 sites, with the screened hybrid HSE06, r²SCAN with 1/ε∞ of exact exchange (DD-r²SCAN), the middle-range hybrid HISS and plain r²SCAN. Each has its own band edges and its own curves, along the line between the two charges' minima. A small v is a vacancy. HSE06's levels passed their lab check, missing 55 measured ones, mostly in Si, Ge and GaN, by 0.13 eV on average (10% of the gap), while HISS's and r²SCAN's failed it. HSE06's differences within a host missed by 0.14 eV, nearly their own mean size, its only three in oxides were about 0.4 eV too shallow, and no gate oxide or silicon nitride was checked."], "members": [{"member": "S_Si", "DD-r²SCAN": 0.86, "HISS": 1.19, "r²SCAN": 0.58}, {"member": "S_Si–v_Si", "note": "Its own record has further notes.", "HISS": 0.91, "r²SCAN": 0.37}, {"member": "S_Si–H_i", "note": "Its own record has further notes.", "DD-r²SCAN": 1.04, "HISS": 1.39, "r²SCAN": 0.75}, {"member": "B_Si–S_Si", "DD-r²SCAN": 0.76, "HISS": 1.11, "r²SCAN": 0.52}, {"member": "C_Si–S_Si"}, {"member": "S_Si–C_i", "note": "Its own record has further notes. It's outside the gap in r²SCAN."}, {"member": "N_Si–S_Si", "note": "Its own record has further notes.", "DD-r²SCAN": 1.0, "r²SCAN": 0.71}, {"member": "S_Si–N_i", "note": "Its own record has further notes.", "DD-r²SCAN": 1.04, "HISS": 1.39, "r²SCAN": 0.75}, {"member": "S_Si–F_i", "note": "Its own record has further notes. In S_Si–F_i(+1), S has left its site. In S_Si–F_i(0), S has left its site.", "DD-r²SCAN": 1.03, "HISS": 1.38}, {"member": "Al_Si–S_Si", "note": "Its own record has further notes.", "DD-r²SCAN": 0.81, "HISS": 1.1, "r²SCAN": 0.59}, {"member": "S_Si–S_Si", "note": "Its own record has further notes.", "DD-r²SCAN": 0.98, "HISS": 1.32}, {"member": "S_Si–Cl_i", "note": "Its own record has further notes. In S_Si–Cl_i(+1), S has left its site. In S_Si–Cl_i(0), S has left its site.", "HISS": 1.16}, {"member": "S_Si–Ni_i", "note": "Its own record has further notes. In S_Si–Ni_i(+1), S has left its site. In S_Si–Ni_i(0), S has left its site.", "HISS": 0.78, "r²SCAN": 0.23}, {"member": "S_Si–Zn_Si", "note": "Its own record has further notes.", "DD-r²SCAN": 0.03, "HISS": 0.14}, {"member": "Ga_Si–S_Si", "DD-r²SCAN": 0.9, "r²SCAN": 0.63}, {"member": "Ge_Si–S_Si", "note": "Its own record has further notes.", "DD-r²SCAN": 0.93, "HISS": 1.3, "r²SCAN": 0.61}, {"member": "As_Si–S_Si", "note": "Its own record has further notes.", "r²SCAN": 0.71}, {"member": "S_Si–Se_Si", "note": "Its own record has further notes.", "DD-r²SCAN": 0.97}, {"member": "In_Si–S_Si", "HISS": 1.24}, {"member": "S_Si–Sn_Si", "DD-r²SCAN": 0.92, "HISS": 1.24, "r²SCAN": 0.63}, {"member": "S_Si–Sb_Si", "note": "Its own record has further notes. In S_Si–Sb_Si(+1), S has left its site.", "DD-r²SCAN": 1.0}, {"member": "S_Si–Te_Si", "note": "Its own record has further notes.", "DD-r²SCAN": 1.02, "HISS": 1.35, "r²SCAN": 0.71}, {"member": "Pt_Si–S_Si", "note": "Its own record has further notes.", "DD-r²SCAN": 0.66, "r²SCAN": 0.48}, {"member": "Au_Si–S_Si", "note": "Its own record has further notes.", "DD-r²SCAN": 0.52, "HISS": 0.69}, {"member": "Bi_Si–S_Si", "note": "Its own record has further notes. In Bi_Si–S_Si(+1), S has left its site. In Bi_Si–S_Si(0), S has left its site.", "DD-r²SCAN": 0.97, "r²SCAN": 0.69}]}, {"quantity": "the mean of the two charges' relaxation energies, in eV", "methods_and_checks": ["DFT, in supercells of 120 to 224 sites, with the screened hybrid HSE06, r²SCAN with 1/ε∞ of exact exchange (DD-r²SCAN), the middle-range hybrid HISS and plain r²SCAN. Each has its own band edges and its own curves, along the line between the two charges' minima. A small v is a vacancy. These missed their lab check: 20 in HSE06, mostly in GaN, were too large by 0.17 eV on average (53% of their mean), as an offset and not a factor, though changes within a host were good to 28%."], "members": [{"member": "S_Si"}, {"member": "S_Si–v_Si", "note": "Its own record has further notes.", "HISS": 0.33, "r²SCAN": 0.23}, {"member": "S_Si–H_i", "note": "Its own record has further notes.", "DD-r²SCAN": 0.03, "HISS": 0.03}, {"member": "B_Si–S_Si", "DD-r²SCAN": 0.05, "HISS": 0.07, "r²SCAN": 0.03}, {"member": "C_Si–S_Si", "r²SCAN": 0.08}, {"member": "S_Si–C_i", "note": "Its own record has further notes.", "r²SCAN": 0.08}, {"member": "N_Si–S_Si", "note": "Its own record has further notes."}, {"member": "S_Si–N_i", "note": "Its own record has further notes.", "DD-r²SCAN": 0.03, "HISS": 0.03}, {"member": "S_Si–F_i", "note": "Its own record has further notes. In S_Si–F_i(+1), S has left its site. In S_Si–F_i(0), S has left its site."}, {"member": "Al_Si–S_Si", "note": "Its own record has further notes."}, {"member": "S_Si–S_Si", "note": "Its own record has further notes."}, {"member": "S_Si–Cl_i", "note": "Its own record has further notes. In S_Si–Cl_i(+1), S has left its site. In S_Si–Cl_i(0), S has left its site. HSE06's and HISS's rest on an extended curve."}, {"member": "S_Si–Ni_i", "note": "Its own record has further notes. In S_Si–Ni_i(+1), S has left its site. In S_Si–Ni_i(0), S has left its site."}, {"member": "S_Si–Zn_Si", "note": "Its own record has further notes. HSE06's and DD-r²SCAN's rest on an extended curve."}, {"member": "Ga_Si–S_Si", "DD-r²SCAN": 0.04, "HISS": 0.04, "r²SCAN": 0.03}, {"member": "Ge_Si–S_Si", "note": "Its own record has further notes.", "DD-r²SCAN": 0.04, "r²SCAN": 0.03}, {"member": "As_Si–S_Si", "note": "Its own record has further notes.", "DD-r²SCAN": 0.03}, {"member": "S_Si–Se_Si", "note": "Its own record has further notes."}, {"member": "In_Si–S_Si", "DD-r²SCAN": 0.05, "HISS": 0.05, "r²SCAN": 0.04}, {"member": "S_Si–Sn_Si"}, {"member": "S_Si–Sb_Si", "note": "Its own record has further notes. In S_Si–Sb_Si(+1), S has left its site.", "DD-r²SCAN": 0.03, "HISS": 0.03, "r²SCAN": 0.03}, {"member": "S_Si–Te_Si", "note": "Its own record has further notes."}, {"member": "Pt_Si–S_Si", "note": "Its own record has further notes. r²SCAN's rests on an extended curve.", "HISS": 0.14, "r²SCAN": 0.09}, {"member": "Au_Si–S_Si", "note": "Its own record has further notes."}, {"member": "Bi_Si–S_Si", "note": "Its own record has further notes. In Bi_Si–S_Si(+1), S has left its site. In Bi_Si–S_Si(0), S has left its site.", "DD-r²SCAN": 0.04, "HISS": 0.03, "r²SCAN": 0.03}]}, {"quantity": "the classical barrier to capturing an electron, in eV, where the level is in the gap and the curves give one under 2.5", "methods_and_checks": ["DFT, in supercells of 120 to 224 sites, with the screened hybrid HSE06, r²SCAN with 1/ε∞ of exact exchange (DD-r²SCAN), the middle-range hybrid HISS and plain r²SCAN. Each has its own band edges and its own curves, along the line between the two charges' minima. A small v is a vacancy. These missed their lab check: half of 16 in HSE06 were 0.12 to 2.3 eV where the measured activation energy is under 0.09, so a high one doesn't show that the real capture is slow."], "members": [{"member": "S_Si", "note": "HSE06's, DD-r²SCAN's, HISS's and r²SCAN's rest on an extended curve."}, {"member": "S_Si–v_Si", "note": "Its own record has further notes. HSE06's is not found, as the level stops moving. r²SCAN's rests on an extended curve.", "r²SCAN": 0.05}, {"member": "S_Si–H_i", "note": "Its own record has further notes. HSE06's, DD-r²SCAN's, HISS's and r²SCAN's rest on an extended curve.", "DD-r²SCAN": 0.07, "HISS": 0.0, "r²SCAN": 0.0}, {"member": "B_Si–S_Si", "note": "HSE06's is 0.5 to 1.2, by where the extension begins. HISS's rests on an extended curve."}, {"member": "C_Si–S_Si"}, {"member": "S_Si–C_i", "note": "Its own record has further notes."}, {"member": "N_Si–S_Si", "note": "Its own record has further notes.", "HISS": 0.04, "r²SCAN": 0.06}, {"member": "S_Si–N_i", "note": "Its own record has further notes. HSE06's, DD-r²SCAN's, HISS's and r²SCAN's rest on an extended curve.", "DD-r²SCAN": 0.06, "HISS": 0.0, "r²SCAN": 0.0}, {"member": "S_Si–F_i", "note": "Its own record has further notes. In S_Si–F_i(+1), S has left its site. In S_Si–F_i(0), S has left its site. HSE06's, DD-r²SCAN's and HISS's rest on an extended curve."}, {"member": "Al_Si–S_Si", "note": "Its own record has further notes. HSE06's is not found, as the level stops moving. In HSE06 the carrier moves to other atoms on the way to the conduction band, and the curves follow it."}, {"member": "S_Si–S_Si", "note": "Its own record has further notes. HSE06's, DD-r²SCAN's, HISS's and r²SCAN's rest on an extended curve."}, {"member": "S_Si–Cl_i", "note": "Its own record has further notes. In S_Si–Cl_i(+1), S has left its site. In S_Si–Cl_i(0), S has left its site. HSE06's and HISS's rest on an extended curve."}, {"member": "S_Si–Ni_i", "note": "Its own record has further notes. In S_Si–Ni_i(+1), S has left its site. In S_Si–Ni_i(0), S has left its site. HSE06's is 0.2 to 0.3, by where the extension begins. HISS's rests on an extended curve."}, {"member": "S_Si–Zn_Si", "note": "Its own record has further notes. HSE06's, DD-r²SCAN's and HISS's rest on an extended curve."}, {"member": "Ga_Si–S_Si", "note": "HSE06's is 0.1 to 0.2, by where the extension begins. HISS's and r²SCAN's rest on an extended curve."}, {"member": "Ge_Si–S_Si", "note": "Its own record has further notes. HSE06's is not found, as the level stops moving."}, {"member": "As_Si–S_Si", "note": "Its own record has further notes. HSE06's, DD-r²SCAN's, HISS's and r²SCAN's rest on an extended curve.", "r²SCAN": 0.03}, {"member": "S_Si–Se_Si", "note": "Its own record has further notes. HSE06's, DD-r²SCAN's, HISS's and r²SCAN's rest on an extended curve."}, {"member": "In_Si–S_Si", "note": "HSE06's, HISS's and r²SCAN's rest on an extended curve."}, {"member": "S_Si–Sn_Si", "note": "HSE06's, DD-r²SCAN's and HISS's rest on an extended curve."}, {"member": "S_Si–Sb_Si", "note": "Its own record has further notes. In S_Si–Sb_Si(+1), S has left its site. HSE06's, DD-r²SCAN's, HISS's and r²SCAN's rest on an extended curve."}, {"member": "S_Si–Te_Si", "note": "Its own record has further notes. HSE06's and HISS's rest on an extended curve."}, {"member": "Pt_Si–S_Si", "note": "Its own record has further notes. HSE06's is 0.2 to 0.4, by where the extension begins. HISS's and r²SCAN's rest on an extended curve. In HSE06 the range of the electron's barrier includes an extension from a point at which two orbitals seem to mix, which tends to be too high."}, {"member": "Au_Si–S_Si", "note": "Its own record has further notes. HSE06's, DD-r²SCAN's and HISS's rest on an extended curve."}, {"member": "Bi_Si–S_Si", "note": "Its own record has further notes. In Bi_Si–S_Si(+1), S has left its site. In Bi_Si–S_Si(0), S has left its site. HSE06's, DD-r²SCAN's, HISS's and r²SCAN's rest on an extended curve.", "HISS": 0.03, "r²SCAN": 0.03}]}, {"quantity": "the classical barrier to capturing a hole, in eV, where the level is in the gap and the curves give one under 2.5", "methods_and_checks": ["DFT, in supercells of 120 to 224 sites, with the screened hybrid HSE06, r²SCAN with 1/ε∞ of exact exchange (DD-r²SCAN), the middle-range hybrid HISS and plain r²SCAN. Each has its own band edges and its own curves, along the line between the two charges' minima. A small v is a vacancy. These missed their lab check: half of 16 in HSE06 were 0.12 to 2.3 eV where the measured activation energy is under 0.09, so a high one doesn't show that the real capture is slow."], "members": [{"member": "S_Si", "note": "HSE06's is over 2.5."}, {"member": "S_Si–v_Si", "note": "Its own record has further notes. HSE06's is not found, as the level stops moving. r²SCAN's rests on an extended curve. In HSE06 the carrier moves to other atoms on the way to the valence band, and the curves follow it.", "r²SCAN": 0.08}, {"member": "S_Si–H_i", "note": "Its own record has further notes. HSE06's is over 2.5."}, {"member": "B_Si–S_Si", "note": "HSE06's is over 2.5. r²SCAN's rests on an extended curve."}, {"member": "C_Si–S_Si", "note": "HSE06's, DD-r²SCAN's, HISS's and r²SCAN's rest on an extended curve.", "r²SCAN": 0.05}, {"member": "S_Si–C_i", "note": "Its own record has further notes. HSE06's and DD-r²SCAN's rest on an extended curve."}, {"member": "N_Si–S_Si", "note": "Its own record has further notes. HSE06's is over 2.5."}, {"member": "S_Si–N_i", "note": "Its own record has further notes. HSE06's is over 2.5."}, {"member": "S_Si–F_i", "note": "Its own record has further notes. In S_Si–F_i(+1), S has left its site. In S_Si–F_i(0), S has left its site. HSE06's is over 2.5."}, {"member": "Al_Si–S_Si", "note": "Its own record has further notes. HSE06's is not found, as the level stops moving."}, {"member": "S_Si–S_Si", "note": "Its own record has further notes. HSE06's is over 2.5."}, {"member": "S_Si–Cl_i", "note": "Its own record has further notes. In S_Si–Cl_i(+1), S has left its site. In S_Si–Cl_i(0), S has left its site. HSE06's is not found, as too few points count."}, {"member": "S_Si–Ni_i", "note": "Its own record has further notes. In S_Si–Ni_i(+1), S has left its site. In S_Si–Ni_i(0), S has left its site. HSE06's, DD-r²SCAN's, HISS's and r²SCAN's rest on an extended curve."}, {"member": "S_Si–Zn_Si", "note": "Its own record has further notes. HSE06's and DD-r²SCAN's rest on an extended curve.", "HISS": 0.0}, {"member": "Ga_Si–S_Si", "note": "HSE06's is over 2.5."}, {"member": "Ge_Si–S_Si", "note": "Its own record has further notes. HSE06's is over 2.5."}, {"member": "As_Si–S_Si", "note": "Its own record has further notes. HSE06's is over 2.5."}, {"member": "S_Si–Se_Si", "note": "Its own record has further notes. HSE06's is over 2.5."}, {"member": "In_Si–S_Si", "note": "HSE06's is over 2.5."}, {"member": "S_Si–Sn_Si", "note": "HSE06's is over 2.5."}, {"member": "S_Si–Sb_Si", "note": "Its own record has further notes. In S_Si–Sb_Si(+1), S has left its site. HSE06's is over 2.5."}, {"member": "S_Si–Te_Si", "note": "Its own record has further notes. HSE06's is over 2.5."}, {"member": "Pt_Si–S_Si", "note": "Its own record has further notes. HSE06's, DD-r²SCAN's and HISS's rest on an extended curve."}, {"member": "Au_Si–S_Si", "note": "Its own record has further notes. HSE06's, DD-r²SCAN's, HISS's and r²SCAN's rest on an extended curve.", "r²SCAN": 0.06}, {"member": "Bi_Si–S_Si", "note": "Its own record has further notes. In Bi_Si–S_Si(+1), S has left its site. In Bi_Si–S_Si(0), S has left its site. HSE06's is over 2.5."}]}]}